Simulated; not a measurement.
{"material": "amorphous SiO₂/largely crystalline HfO₂ with an oxide layer of Ba, at 10.9×10¹⁴ cations/cm²", "family": "thinner and thicker dipole layers between amorphous silica and largely crystalline hafnia", "design": {"dopant": "Ba", "codopant": null, "share": 50, "cations": 12}, "added_cations_1e14_per_cm2": {"Ba": 10.88}, "method": "Learned potentials made this structure. NEP89 quenched the two films, and PET-MAD relaxed them, and then, with every mass set to 25 u, melted the middle of the stack at 5000 K, held it at 3200 K for 4.5 ps, cooled it to 1400 K in 9 ps and then to 100 K, and relaxed it. r²SCAN at 500 eV (PAW, Γ point, dipole correction) then relaxed it for up to 12 steps, towards 0.12 eV/Å. Atoms tagged 0 stayed where the potentials put them, and those tagged 2 moved as one body. The undoped stacks' and crystalline oxides' values were calculated beforehand in the DFT code, with the same PAW files. A threshold shift is the vacuum step of a blank, which is the same stack with a layer of HfO₂, less this stack's. The blank's layer has as many cations as this one. What HSE06 adds to the blank is taken from a blank with eight. No cell was tested for whether bonds still join the silica to the hafnia.", "check_against_measurements": "At this dose the method failed its check. With La, Al and Y, mean shifts from the blank were 0.37 V off, where predicting no shift gives 0.29, though the three came out in the measured order. From the stack with no layer, which wasn't the check's zero, they were 0.20 V off. The measured values were interpolated or scaled from other doses, and the other elements and quantities are unchecked at this one. No measured shift was compared for Ba.", "limits": "There is no silicon channel, gate metal or fixed charge, and the layer was put at the interface by hand. The potentials have no explicit long-range electrostatics. PET-MAD's energies favour large dipoles more than r²SCAN's do, so it probably exaggerates differences between layers. The slab's free faces can set its gap. The melt's height is fixed by an assumed volume for each oxide, which the added thickness mostly repeats.", "note": "This is one small glass. Its step scatters from glass to glass by 0.6 to 1.2 V, depending on the layer, so only the mean of many is a prediction. A state's shares are as the DFT code divides it among the atoms, and another division would give other shares.", "zero_of_the_shifts": "The blank only adds HfO₂ to HfO₂, which should shift nothing, yet its vacuum step lies 0.41 ± 0.05 V from that of the stack with no layer, for an unknown cause. So the zero of these shifts is unsure by about that much, and those from the blank were mostly more negative than the measured ones.", "threshold_shift_of_all_cells_V": {"mean": -1.905, "standard_error": 0.092, "cells": 128, "mean_from_the_stack_with_no_layer": -1.495}, "r2SCAN": {"vacuum_step_hafnia_less_silica_eV": -0.832, "slab_gap_eV": 3.931, "highest_filled_state_shares": {"O": 0.94, "Si": 0.0, "Hf": 0.04, "Ba": 0.02}, "lowest_empty_state_shares": {"O": 0.47, "Si": 0.02, "Hf": 0.02, "Ba": 0.49}, "threshold_shift_V": -0.216, "largest_force_left_eV_per_angstrom": 0.102, "dopants": {"Ba": {"effective_coordination_number": 5.87, "oxygen_bond_angstrom": 2.706, "share_of_its_oxygens_on_Si": 0.59, "share_of_its_oxygens_on_Hf": 0.43}}, "Si_O_Si_bridges": 40, "oxygens_on_one_Si": 16, "O_O_bonds": 0}, "structure_from_the_learned_potentials": {"cell_angstrom": [10.5, 10.5, 31.0], "elements": "O O Si O O Si O O O O Si Si O Si O O Si Si Si O Si O O O Si Si O O O O Si Si O O O O Si O O O O O Si O Si Si O Si O O O O Si O O O O O O O O Si O Si Si Si O O Si O O O O O Hf O O O O O O Hf Hf Hf Hf O Hf Hf O O O O O O O Hf O Hf O O O O O O Hf O Hf Hf O O Hf O Hf O O O O O Hf Hf Hf O O Hf O O O Hf O O O Hf Hf O O Hf O O O O Hf Hf O O O Ba Ba O Ba Ba O O O Ba O O Ba O O Ba O Ba Ba O O Ba Ba Ba", "tags": "100111001101111001110010100101000110100000010100001100010110011111110101211221212111122111112222212112211222112221221111111122221112212212112222111111111111111111111111", "positions_angstrom": [[8.855, 3.61, 9.555], [4.109, 6.675, 7.268], [1.584, 4.051, 7.792], [9.148, 10.245, 11.96], [4.537, 6.027, 10.966], [8.234, 4.062, 10.982], [2.352, 7.379, 5.515], [8.678, 5.124, 7.409], [4.48, 9.71, 9.769], [4.814, 3.544, 10.066], [1.629, 8.667, 6.236], [8.538, 6.552, 12.6], [1.061, 5.306, 14.538], [1.422, 9.041, 9.384], [5.421, 2.044, 12.138], [1.655, 8.47, 7.862], [7.398, 9.168, 8.325], [5.062, 6.767, 17.004], [6.834, 2.314, 12.878], [9.126, 5.099, 11.91], [3.836, 0.393, 6.093], [2.869, 3.189, 7.324], [2.088, 8.315, 10.705], [0.127, 3.354, 7.627], [2.227, 8.712, 12.415], [7.943, 5.652, 6.045], [7.91, 9.407, 5.225], [8.936, 7.657, 11.437], [6.96, 10.434, 7.404], [3.702, 8.397, 12.972], [5.672, 6.67, 7.688], [6.789, 10.482, 5.784], [5.194, 10.15, 5.543], [10.352, 9.214, 9.794], [9.426, 6.655, 13.961], [5.534, 3.272, 6.45], [9.107, 9.124, 10.804], [0.074, 8.82, 5.748], [6.182, 8.06, 8.384], [6.534, 6.389, 6.357], [7.602, 4.289, 5.172], [2.514, 9.981, 5.842], [3.943, 3.288, 6.094], [1.939, 0.066, 9.265], [9.007, 8.393, 5.95], [0.556, 6.804, 14.328], [3.984, 0.674, 7.699], [2.973, 6.073, 6.262], [8.116, 2.613, 7.075], [3.692, 1.853, 5.34], [8.045, 2.667, 11.795], [1.653, 4.205, 9.387], [9.042, 3.619, 7.923], [3.614, 4.779, 5.44], [7.008, 1.477, 5.139], [3.461, 1.523, 10.376], [8.846, 6.849, 5.398], [6.856, 4.853, 10.924], [8.815, 9.64, 14.655], [8.65, 8.45, 7.549], [5.913, 5.393, 8.656], [3.586, 0.358, 9.234], [7.252, 0.825, 13.451], [8.82, 0.261, 13.521], [4.183, 2.658, 11.261], [5.438, 5.01, 10.148], [7.014, 6.722, 12.98], [3.11, 3.349, 12.212], [7.038, 2.917, 5.909], [7.802, 9.481, 9.86], [1.665, 5.462, 7.014], [0.656, 7.809, 15.584], [0.495, 5.994, 25.854], [9.197, 0.946, 19.768], [2.633, 4.223, 21.688], [8.135, 7.736, 23.846], [5.415, 0.74, 24.041], [4.035, 4.122, 20.151], [8.179, 2.484, 25.8], [9.432, 9.612, 22.123], [0.49, 2.494, 25.859], [0.004, 5.794, 20.37], [2.575, 7.561, 21.71], [0.327, 2.368, 20.001], [5.096, 5.918, 20.37], [0.488, 9.497, 25.861], [6.887, 4.235, 25.427], [7.954, 8.053, 21.729], [1.199, 0.369, 20.554], [0.89, 7.846, 20.507], [9.995, 6.225, 18.523], [4.0, 5.948, 22.194], [8.135, 4.233, 23.842], [8.179, 9.481, 25.806], [5.414, 4.24, 24.037], [1.637, 7.746, 25.432], [0.164, 0.742, 24.043], [2.82, 0.857, 21.647], [2.885, 7.751, 23.845], [1.557, 2.538, 21.688], [9.346, 2.403, 22.202], [8.135, 0.732, 23.847], [5.414, 7.743, 24.039], [6.599, 4.449, 20.51], [5.46, 2.512, 20.494], [0.162, 7.745, 24.045], [4.299, 2.491, 24.326], [6.886, 7.736, 25.43], [8.56, 8.476, 19.849], [7.008, 10.22, 17.322], [1.635, 0.745, 25.435], [8.184, 5.98, 25.8], [9.55, 2.49, 24.329], [3.979, 1.14, 20.046], [5.738, 2.488, 25.854], [2.93, 9.496, 25.805], [1.401, 4.402, 19.928], [6.71, 0.892, 20.089], [8.127, 4.011, 21.776], [10.324, 9.518, 19.902], [7.596, 1.326, 18.234], [8.57, 2.571, 17.066], [4.005, 5.601, 16.587], [7.997, 0.723, 21.703], [2.886, 4.243, 23.841], [2.936, 5.995, 25.796], [2.933, 2.498, 25.803], [9.552, 5.989, 24.328], [3.481, 9.432, 22.008], [5.697, 6.383, 18.483], [1.424, 5.861, 22.007], [9.548, 9.492, 24.332], [6.884, 0.735, 25.432], [6.807, 9.632, 21.997], [5.742, 5.989, 25.851], [4.302, 5.992, 24.323], [9.051, 5.989, 21.958], [0.164, 4.24, 24.043], [4.08, 2.533, 22.216], [3.544, 7.246, 20.002], [1.64, 4.243, 25.43], [4.298, 9.492, 24.33], [5.737, 9.488, 25.858], [2.885, 0.749, 23.848], [9.344, 3.978, 20.132], [0.74, 10.394, 15.593], [9.389, 3.712, 14.867], [1.638, 10.154, 12.748], [5.291, 9.312, 19.585], [3.26, 3.307, 17.855], [6.335, 6.836, 15.978], [1.095, 2.191, 18.272], [9.89, 1.439, 13.817], [5.615, 8.336, 11.295], [0.228, 9.377, 18.005], [6.024, 2.66, 18.446], [1.961, 5.525, 11.316], [6.32, 7.154, 21.18], [4.364, 8.242, 17.07], [5.041, 5.344, 13.957], [6.817, 2.432, 22.034], [7.756, 4.751, 18.103], [8.738, 8.069, 16.982], [6.804, 3.452, 13.987], [1.202, 7.527, 12.991], [0.946, 1.636, 11.345], [5.878, 9.38, 15.182], [1.912, 7.189, 17.748]]}, "structure_after_r2SCAN": {"cell_angstrom": [10.5, 10.5, 31.0], "elements": "O O Si O O Si O O O O Si Si O Si O O Si Si Si O Si O O O Si Si O O O O Si Si O O O O Si O O O O O Si O Si Si O Si O O O O Si O O O O O O O O Si O Si Si Si O O Si O O O O O Hf O O O O O O Hf Hf Hf Hf O Hf Hf O O O O O O O Hf O Hf O O O O O O Hf O Hf Hf O O Hf O Hf O O O O O Hf Hf Hf O O Hf O O O Hf O O O Hf Hf O O Hf O O O O Hf Hf O O O Ba Ba O Ba Ba O O O Ba O O Ba O O Ba O Ba Ba O O Ba Ba Ba", "tags": "100111001101111001110010100101000110100000010100001100010110011111110101211221212111122111112222212112211222112221221111111122221112212212112222111111111111111111111111", "positions_angstrom": [[8.874, 3.615, 9.546], [4.109, 6.675, 7.268], [1.584, 4.051, 7.792], [9.278, 10.251, 11.883], [4.566, 5.953, 10.954], [8.281, 4.065, 10.98], [2.352, 7.379, 5.515], [8.678, 5.124, 7.409], [4.505, 9.662, 9.714], [4.928, 3.467, 10.054], [1.629, 8.667, 6.236], [8.606, 6.576, 12.565], [1.236, 5.344, 14.188], [1.46, 9.047, 9.364], [5.543, 1.951, 12.113], [1.655, 8.47, 7.862], [7.398, 9.168, 8.325], [5.316, 6.627, 16.768], [6.944, 2.254, 12.87], [9.172, 5.11, 11.889], [3.836, 0.393, 6.093], [2.869, 3.189, 7.324], [2.176, 8.297, 10.62], [0.127, 3.354, 7.627], [2.303, 8.713, 12.31], [7.943, 5.652, 6.045], [7.91, 9.407, 5.225], [8.987, 7.658, 11.387], [6.96, 10.434, 7.404], [3.73, 8.251, 12.894], [5.672, 6.67, 7.688], [6.789, 10.482, 5.784], [5.194, 10.15, 5.543], [10.388, 9.186, 9.73], [9.506, 6.651, 13.922], [5.534, 3.272, 6.45], [9.165, 9.12, 10.753], [0.074, 8.82, 5.748], [6.182, 8.06, 8.384], [6.534, 6.389, 6.357], [7.602, 4.289, 5.172], [2.514, 9.981, 5.842], [3.943, 3.288, 6.094], [1.966, 0.076, 9.26], [9.007, 8.393, 5.95], [0.668, 6.842, 14.146], [3.984, 0.674, 7.699], [2.973, 6.073, 6.262], [8.116, 2.613, 7.075], [3.692, 1.853, 5.34], [8.136, 2.667, 11.786], [1.679, 4.178, 9.386], [9.042, 3.619, 7.923], [3.614, 4.779, 5.44], [7.008, 1.477, 5.139], [3.543, 1.479, 10.382], [8.846, 6.849, 5.398], [6.896, 4.843, 10.93], [9.035, 9.602, 14.549], [8.65, 8.45, 7.549], [5.913, 5.393, 8.656], [3.615, 0.331, 9.23], [7.424, 0.784, 13.413], [9.004, 0.245, 13.451], [4.296, 2.59, 11.262], [5.485, 4.956, 10.139], [7.084, 6.776, 12.927], [3.26, 3.319, 12.224], [7.038, 2.917, 5.909], [7.831, 9.482, 9.85], [1.665, 5.462, 7.014], [0.867, 7.804, 15.401], [0.741, 5.81, 25.491], [9.422, 0.759, 19.437], [2.872, 4.032, 21.324], [8.381, 7.551, 23.482], [5.661, 0.556, 23.677], [4.281, 3.952, 19.791], [8.426, 2.299, 25.437], [9.675, 9.422, 21.77], [0.736, 2.31, 25.496], [0.251, 5.576, 19.998], [2.811, 7.373, 21.354], [0.571, 2.163, 19.632], [5.346, 5.737, 20.053], [0.734, 9.312, 25.498], [7.134, 4.05, 25.064], [8.191, 7.845, 21.386], [1.424, 0.186, 20.226], [1.127, 7.656, 20.172], [10.248, 6.016, 18.157], [4.23, 5.757, 21.839], [8.382, 4.048, 23.479], [8.426, 9.296, 25.443], [5.661, 4.056, 23.674], [1.883, 7.561, 25.068], [0.411, 0.558, 23.68], [3.06, 0.67, 21.28], [3.131, 7.567, 23.482], [1.801, 2.353, 21.314], [9.594, 2.221, 21.838], [8.381, 0.547, 23.484], [5.661, 7.559, 23.676], [6.841, 4.264, 20.16], [5.7, 2.344, 20.156], [0.409, 7.56, 23.682], [4.546, 2.306, 23.963], [7.132, 7.551, 25.067], [8.778, 8.261, 19.509], [7.2, 10.042, 17.036], [1.881, 0.56, 25.072], [8.431, 5.795, 25.437], [9.797, 2.305, 23.966], [4.195, 0.985, 19.67], [5.985, 2.304, 25.491], [3.177, 9.312, 25.442], [1.649, 4.176, 19.534], [6.934, 0.732, 19.755], [8.379, 3.826, 21.417], [10.533, 9.324, 19.637], [7.811, 1.15, 17.908], [8.861, 2.36, 16.77], [4.239, 5.458, 16.405], [8.226, 0.55, 21.36], [3.132, 4.059, 23.478], [3.182, 5.811, 25.432], [3.179, 2.314, 25.44], [9.799, 5.804, 23.965], [3.72, 9.245, 21.629], [6.011, 6.308, 18.224], [1.661, 5.655, 21.625], [9.795, 9.307, 23.969], [7.13, 0.551, 25.069], [7.057, 9.444, 21.632], [5.988, 5.804, 25.488], [4.549, 5.807, 23.96], [9.301, 5.8, 21.587], [0.411, 4.055, 23.68], [4.327, 2.35, 21.85], [3.786, 7.058, 19.66], [1.886, 4.058, 25.066], [4.544, 9.308, 23.967], [5.984, 9.304, 25.495], [3.132, 0.565, 23.485], [9.587, 3.78, 19.767], [0.883, 10.524, 15.646], [9.572, 3.716, 14.644], [1.848, 10.202, 12.619], [5.548, 9.126, 19.271], [3.506, 3.116, 17.538], [6.557, 6.643, 15.718], [1.353, 1.893, 17.897], [10.064, 1.438, 13.696], [5.631, 8.271, 11.231], [0.423, 9.214, 17.752], [6.255, 2.492, 18.081], [2.03, 5.517, 11.326], [6.551, 6.937, 20.928], [4.62, 8.1, 16.792], [5.096, 5.283, 13.79], [7.059, 2.261, 21.697], [7.958, 4.562, 17.759], [8.944, 7.9, 16.73], [6.88, 3.392, 13.975], [1.148, 7.616, 12.784], [1.025, 1.672, 11.305], [6.125, 9.169, 14.9], [2.159, 7.076, 17.453]]}, "run_times": ["melt and quench of 2 cells with the learned potential PET-MAD, 64 runs (168 atoms): 2,013 to 5,289 s each on 4 vCPUs (AMD EPYC, Intel Xeon).", "r²SCAN relaxation, 127 runs (168 atoms): 137 to 1,746 s each on 16 vCPUs (AMD EPYC, Intel Xeon).", "HSE06 single point, 4 runs (168 atoms): 495 to 1,125 s each on 16 vCPUs (AMD EPYC, Intel Xeon).", "r²SCAN relaxation (168 atoms): 643 s on 16 vCPUs (AMD EPYC)."]}